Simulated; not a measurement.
{"molecule": "GaBr2", "what": "The cross section and rate for the ionisation of gallium dibromide by electrons, with its polarisability, in the gas", "formula": "Br2Ga", "about": "Each species is calculated as one molecule in vacuum, in its lowest form found. Molecules are chosen to fill series, and some have never been made.", "series": ["The ions of MBr2, in the gas", "The ions of GaBrX, in the gas", "The ions of GaX2, in the gas", "The ions of GaH₂₋ₙBrₙ, in the gas", "The ions of GaMe₂₋ₙBrₙ, in the gas", "The ions of GaF₂₋ₙBrₙ, in the gas", "The ions of GaCl₂₋ₙBrₙ, in the gas", "The ions of GaBrₙ, in the gas", "The ions of GaBr₂₋ₙIₙ, in the gas"], "method": {"structure": "The lowest form found of the neutral, a doublet, from starts that the learned potential OrbMol-v2 proposed. It was relaxed in ωB97X-D3(BJ), in PySCF.", "cross_section": "The binary-encounter-Bethe (BEB) model of Kim and Rudd (Phys. Rev. A 50, 3954), a formula with no fitted constant, on the binding and kinetic energies of Hartree–Fock orbitals from PySCF 2.15.1. Those are in def2-TZVP. The level with the largest share (96%) of the orbital that ωB97X-D3(BJ)'s ion lacks is moved to ωB97M-V's vertical ionisation energy, as is any that lies above that, and the others keep Hartree–Fock's energies, which are often too deep. The rates depend strongly on those levels, so they're rougher than the peak. It's the total over all the ions that a collision gives, but leaves out excitation followed by autoionisation. Orbitals of like energies are listed together. Atoms beyond Ne have that basis uncontracted, and SBKJC core potentials, after Huo and Kim (Chem. Phys. Lett. 319, 576). Ionisation from those cores is left out.", "on_G₀W₀'s_levels": "The same sum, on ωB97X-D3(BJ)'s orbitals in that basis, with their binding energies from PySCF's G₀W₀ (density-fitted, by analytic continuation), and with no level moved. Each estimates a band of the photoelectron spectrum, without spin–orbit coupling, though beyond about 20 eV a real band often breaks up into satellites. Levels that DFT puts deeper than 40 eV only keep DFT's energies, and are marked so. A level's make-up is Löwdin's, in the free atoms' orbitals. Each spin has levels of its own, which only roughly stand for the ion's multiplets.", "dipole_and_polarisability": "ωB97M-V without its VV10 term, in PySCF, with all electrons in x2c-TZVPPall and diffuse functions. The polarisability is the electronic part alone, from the dipole in small static fields."}, "checks_against_measurements": ["On 13 measured peak cross sections of main-group molecules (etchants, CO2 and halides of Si, Ga, Ge and Sn), BEB on Hartree–Fock's levels is off by a mean of 1.54 Å² (20.6%), and it misses the limits that were set beforehand (20% in values, 50% in their differences, and 85% of those with the right sign). Its mean signed error is -9.8%, and its largest is 3.71 Å². Its differences between related molecules are 38% off, and 10 of the 11 that are clearly not zero have the right sign. On those 13, BEB on G₀W₀'s levels is off by 22.7%, and misses the limits too. On 7 more (alcohols, oxides of nitrogen and C2H2), which are too few to judge, the two are off by 12.5% and 20.6%, or 16.1% and 19.5% with a rough value for SiMe4.", "The rates, and the cross sections away from the peak, aren't checked.", "On 240 measured photoelectron bands up to 20 eV, of 50 small closed-shell molecules with no metal (matched in order), G₀W₀ is off by a mean of 0.24 eV (1.6%) and at most 1.0 eV, which passes the limit of 3% that was set beforehand. On 58 measured first bands of closed shells, many with heavy atoms, G₀W₀ is off by a mean of 0.15 eV (1.3%) and at most 0.5 eV, which passes the limit of 3% that was set beforehand. Radicals' aren't checked.", "On 16 measured polarisabilities (of hydrides, halides, three metallocenes and OsO4), ωB97M-V is off by a mean of 0.31 Å³ (3.6%), which passes the limit of 6% that was set beforehand, as do its trends. It had no case like this one, so this counts as unchecked."], "vertical_ionisation_energy_eV": {"ωB97M-V": 8.9, "PBE0-D3(BJ)": 8.88, "r²SCAN-D4": 8.96, "B2GP-PLYP-D3(BJ)": 8.81, "CCSD(T)": 8.81}, "Hartree–Fock_orbitals_[binding_eV,kinetic_eV,electrons]": [[9.4, 22.6, 1, "moved to the ionisation energy"], [11.4, 19.2, 3], [11.5, 18.8, 1], [11.9, 17.4, 3], [12.2, 17.2, 1], [12.3, 21.4, 1], [13.3, 21.1, 1], [15.0, 19.1, 1], [16.2, 18.8, 1], [27.8, 19.8, 3], [28.3, 19.0, 1], [33.8, 350.2, 10], [125.0, 166.7, 6], [181.0, 88.6, 2]], "BEB_cross_section_Å²": {"10 eV": 0.119, "12 eV": 0.488, "15 eV": 2.38, "20 eV": 5.25, "30 eV": 8.45, "50 eV": 10.6, "70 eV": 10.8, "100 eV": 10.1, "200 eV": 7.75, "500 eV": 4.54, "1000 eV": 2.79}, "its_peak": {"eV": 62, "Å²": 10.8}, "BEB_rate_coefficient_for_Maxwellian_electrons_m³_per_s": {"kT = 2 eV": {"value": 3.7e-16, "with_the_methods'_highest_and_lowest_ionisation_energies": [3.7e-16, 3.8e-16]}, "kT = 3 eV": {"value": 3e-15, "with_the_methods'_highest_and_lowest_ionisation_energies": [2.9e-15, 3e-15]}, "kT = 5 eV": {"value": 1.8e-14, "with_the_methods'_highest_and_lowest_ionisation_energies": [1.8e-14, 1.9e-14]}, "kT = 10 eV": {"value": 8.7e-14, "with_the_methods'_highest_and_lowest_ionisation_energies": [8.7e-14, 8.8e-14]}}, "on_G₀W₀'s_levels": {"G₀W₀_levels_[binding_eV,kinetic_eV,electrons,make-up]": [[8.9, 24.6, 1, "44% Br 4p, 33% Ga 4s"], [10.9, 20.0, 3, "99% Br 4p"], [11.0, 19.6, 1, "99% Br 4p"], [11.4, 17.8, 3, "89% Br 4p"], [11.6, 18.0, 1, "86% Br 4p"], [11.9, 22.5, 1, "83% Br 4p"], [12.5, 22.4, 1, "86% Br 4p"], [14.5, 20.2, 1, "55% Br 4p, 36% Ga 4s"], [15.1, 20.1, 1, "48% Br 4p, 43% Ga 4s"], [23.9, 51.3, 2, "78% Br 4s"], [24.2, 58.0, 2, "76% Br 4s"], [27.6, 314.3, 4, "90% Ga 3d"], [27.7, 353.7, 6, "100% Ga 3d"], [106.8, 165.6, 6, "100% Ga 3p", "DFT's"], [157.6, 87.9, 2, "100% Ga 3s", "DFT's"]], "BEB_cross_section_Å²": {"10 eV": 0.112, "12 eV": 0.771, "15 eV": 2.9, "20 eV": 5.93, "30 eV": 9.31, "50 eV": 11.5, "70 eV": 11.6, "100 eV": 10.9, "200 eV": 8.39, "500 eV": 4.96, "1000 eV": 3.06}, "its_peak": {"eV": 62, "Å²": 11.7}, "BEB_rate_coefficient_for_Maxwellian_electrons_m³_per_s": {"kT = 2 eV": 4.6e-16, "kT = 3 eV": 3.6e-15, "kT = 5 eV": 2.1e-14, "kT = 10 eV": 9.7e-14}, "agreement": "Its first level, at 8.91 eV, is within 1% of ωB97M-V's vertical ionisation energy without its spin–orbit shift. Its peak is 8% above that on Hartree–Fock's levels, and its rate at kT = 3 eV is 20% above theirs."}, "in_ωB97M-V": {"dipole_moment_D": 1.62, "mean_polarisability_Å³": 11.7}, "atoms_in_ωB97X-D3(BJ)_Å": "Ga 0.000 0.000 0.000; Br 1.707 -1.532 -0.142; Br -0.474 0.953 2.037", "run_times": ["ωB97X-D3(BJ) relaxations of a neutral species, with its vibrations, and its single points in four functionals and with spin–orbit coupling, and its ions at that structure, its Hartree–Fock orbitals and its dipole in small fields, in PySCF (3 atoms): 271 s on 4 vCPUs (AMD EPYC).", "ωB97X-D3(BJ) single points of a neutral and its cation, with the neutral's Hartree–Fock orbitals and G0W0 levels, in PySCF (3 atoms): 107 s on 4 vCPUs (AMD EPYC)."]}